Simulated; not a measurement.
{"formula": "Nb2V3Al", "space_group": "P6_3/mmc", "property": "relaxed structure and formation energy", "method": {"name": "r²SCAN", "program": "dft", "known_error": "On alloys and other crystals with few anions or none in our tests, it missed measured formation enthalpies by 0.05 eV per atom and volumes by 1.5% on average. Its competing phases and elements may have used any of our builds. Put on one zero, their energies agreed within 0.13 meV per atom in nine of ten, but about one magnetic run in fifty ended in another state."}, "notes": ["A learned potential took the relaxation's first steps, and DFT finished it. No distortion of lower symmetry was looked for, except any that an order of spins or orbitals brings, so the crystal may be unstable against one.", "The hull is built from a list of measured and predicted phases of these elements, in the same method. Most of those were relaxed by a learned potential and then loosely by DFT, which in a few left the potential's cell as it was.", "In our tests the cohesive energies of 22 transition metals missed by 0.4 eV per atom on average, and a compound carries its elements' errors in proportion.", "The states at the Fermi level are averaged over about 0.1 eV.", "The formation energy is relative to bcc Nb, bcc V and fcc Al.", "Our list of phases has no other structure of this formula, so none was compared."], "structure": {"cell": {"a": 4.911, "c": 8.721}, "sites": [["Nb", "4f", "1/3", "2/3", 0.0615], ["V", "6h", 0.8288, 0.6576, 0.25], ["Al", "2a", 0, 0, 0]], "relaxed_in": "r²SCAN", "before_relaxation": {"source": "a guess, made by putting other elements into another crystal's structure, and relaxing or resizing it with learned potentials", "space_group": "P6_3/mmc", "cell": {"a": 4.94, "c": 8.731}, "sites": [["Nb", "4f", "1/3", "2/3", 0.0622], ["V", "6h", 0.8288, 0.6576, 0.25], ["Al", "2a", 0, 0, 0]]}}, "values": {"formation_energy_eV_per_atom": -0.162, "energy_above_hull_meV_per_atom": 77, "cohesive_energy_eV_per_atom": 5.24, "band_gap_eV": 0.0, "states_at_fermi_level_per_eV_per_atom": 1.01, "unenhanced_sommerfeld_coefficient_mJ_per_K2_per_mol_of_atoms": 2.39, "density_g_per_cm3": 6.67, "volume_Å3_per_atom": 15.18, "magnetic_order": "none", "dimensions_of_bonding": 3, "is_polar": false, "nearest_neighbours_Å": {"V–V": 2.39, "V–Al": 2.62, "Nb–Al": 2.89}, "neighbours": {"Nb": "3 Al at 2.89 Å, 9 V (6 at 2.96 and 3 at 3.05 Å) and 4 Nb (3 at 3.03 and 1 at 3.29 Å)", "V": "4 V (2 at 2.39 and 2 at 2.52 Å), 2 Al at 2.62 Å and 6 Nb (4 at 2.96 and 2 at 3.05 Å) [icosahedron]", "Al": "6 V at 2.62 Å and 6 Nb at 2.89 Å [icosahedron]"}, "lowest_mixture_of_other_formulas": [{"formula": "NbV2Al", "space_group": "Fm-3m", "share_of_atoms": 0.667, "formation_energy_eV_per_atom": -0.335, "structure_is_by_analogy": true}, {"formula": "NbV2", "space_group": "P6_3/mmc", "share_of_atoms": 0.25, "formation_energy_eV_per_atom": -0.063, "structure_is_by_analogy": true}, {"formula": "Nb", "share_of_atoms": 0.083}], "energy_above_that_mixture_meV_per_atom": 77}, "notes_on_the_results": {"notes": ["The relaxed crystal is itself among the listed phases, one built by analogy with a form of Nb₂Mn₃Al.", "No lower state came from starting with parallel or opposed spins."]}, "run_times": {"relaxation_and_ground_state": ["The learned potential PET-OMat, first guess at the structure, which DFT may not use (12 atoms): 9 s on 4 vCPUs (Intel Xeon).", "r²SCAN single point, 10 runs (12 atoms): from 8 s (196 k-points, light settings) to 42 s (196 k-points, spin-polarised, light settings) on 4 vCPUs (AMD EPYC), summing to 3.1 min.", "r²SCAN single point, 2 runs (24 atoms, 96 k-points, spin-polarised, light settings): 21 to 23 s each on 16 vCPUs (AMD EPYC).", "r²SCAN relaxation (12 atoms, 320 k-points, 5 steps): 7 s on 16 vCPUs (AMD EPYC).", "r²SCAN single point with band energies (12 atoms, 320 k-points, bands at 128 k-points): 10 s on 16 vCPUs (AMD EPYC).", "Together these used 29 vCPU-minutes."]}}